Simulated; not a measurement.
{"material": "amorphous Al₀.₆Dy₀.₄O₁.₅ on GaN", "family": "amorphous insulators on GaN and silicon carbide", "design": {"channel": "GaN", "host": "Al", "guest": "Dy", "share": 0.4, "nitrogen": 0}, "what": "one cell of amorphous Al₀.₆Dy₀.₄O₁.₅", "formula": "Al26Dy18O66", "method": "Quenched from the melt with the learned potential PET-MAD, which also gave the vibrations, and relaxed with its cell in r²SCAN (our DFT code). The gap with vibrations is from one snapshot, so its difference from the gap at rest is noisy. A gap is at Γ. It passes over one filled level for every 20 anions, and up to as many empty ones that are spread over fewer than ten atoms. The optical permittivity is from r²SCAN in VASP.", "check_against_measurements": {"summary": "Barriers for holes were compared with 18 photoemission values from three groups, mostly of simple oxides on GaN. A change of insulator within one group's values was 0.63 eV off, against 1.03 eV for predicting no change, but among the metal oxides alone it was hardly better than predicting no change. Barriers for electrons failed the same check (1.6 eV off, no better than no change), and oxynitrides, the interface's own dipole and the other properties are unchecked.", "properties": {"barrier for holes": {"bar": "missed, with an error in a change of 0.63 eV, where 0.5 was allowed and predicting no change gives 1.03", "least_change_taken_as_resolved": "0.65 eV"}}, "failed": {"barrier for electrons": "an error in a change of 1.63 eV, against a bar of 0.50 and 1.60 for predicting no change"}}, "known_limit": "Against 12 measured cases on GaN and SiC, ten of this method's conduction edges were within about 0.8 eV, as often high as low. MgO's was about 3 eV too low, and that of an oxide of Al and Ti 1.5 eV too high. So a change in the barrier for electrons between insulators was no better than predicting none. Where our DFT code holds a lanthanide's 4f shell in the core, it uses pslibrary's PAW files with an added f projector. That projector was set by agreement with VASP, so a repeat in VASP isn't wholly independent.", "caveats": ["The learned potential treated Dy as Y. DFT has Dy with its 4f shell in the core, so the edges leave out any 4f levels.", "By our own rule, a cell is partly crystallised if its cations' strongest Bragg peak is over half a perfect crystal's. Glassy ones have 0.15 to 0.4 of it, and some lie between.", "The hybrid's gaps of these glasses can miss those of real films by about 2 eV either way. Silica's is 9.9 eV against a measured 8.9 (Afanas'ev and Stesmans, 2000), and MgO's barriers on GaN are 2.3 eV for holes and 0.1 for electrons, against a measured 1.2 and 2.8 (Supardan and colleagues, 2019)."], "quench_ps": 14.4, "partly_crystallised": false, "density_g_cm3": 5.441, "optical_permittivity_zz": 3.158, "gap_ev": {"r2scan": 4.051, "hse06": 5.074, "dielectric_dependent_pbe0": 6.434, "dielectric_dependent_pbe0_with_vibrations": 6.511}, "cations": {"Al": {"anions_around": 4.231, "median_bond_angstrom": 1.779}, "Dy": {"anions_around": 6.444, "median_bond_angstrom": 2.327}}, "largest_force_left_ev_angstrom": 0.057, "structure_from_learned_potential": {"lattice_angstrom": [[11.294, 0.0, 0.0], [0.0, 11.294, 0.0], [0.0, 0.0, 11.294]], "sites_fractional": [["Al", 0.4349, 0.0756, 0.8433], ["O", 0.6533, 0.262, 0.4546], ["O", 0.6153, 0.4308, 0.6307], ["Dy", 0.1146, 0.9725, 0.342], ["O", 0.8157, 0.6443, 0.28], ["Dy", 0.4775, 0.8705, 0.5086], ["O", 0.5568, 0.5929, 0.8439], ["O", 0.7775, 0.8965, 0.2447], ["Dy", 0.0452, 0.7934, 0.7467], ["O", 0.0345, 0.1697, 0.7244], ["O", 0.9259, 0.7157, 0.8748], ["O", 0.8388, 0.2218, 0.117], ["O", 0.7883, 0.2837, 0.6983], ["Dy", 0.8869, 0.0235, 0.1096], ["O", 0.1662, 0.2441, 0.5137], ["Al", 0.883, 0.7855, 0.255], ["Dy", 0.1569, 0.0659, 0.8819], ["Dy", 0.4817, 0.6295, 0.0156], ["Dy", 0.3201, 0.315, 0.9398], ["O", 0.2555, 0.1716, 0.0361], ["Al", 0.0911, 0.4414, 0.4518], ["O", 0.4089, 0.2996, 0.4784], ["O", 0.4688, 0.0564, 0.17], ["Dy", 0.7141, 0.1338, 0.5897], ["O", 0.8982, 0.1645, 0.5102], ["Al", 0.2248, 0.609, 0.9044], ["O", 0.1252, 0.65, 0.0202], ["Al", 0.9751, 0.2675, 0.0402], ["O", 0.4633, 0.3621, 0.8038], ["Dy", 0.5845, 0.8971, 0.1518], ["O", 0.3107, 0.5084, 0.988], ["O", 0.9872, 0.8193, 0.3634], ["Dy", 0.6415, 0.6489, 0.4156], ["Al", 0.6975, 0.9622, 0.3741], ["Al", 0.5167, 0.4934, 0.7358], ["O", 0.3287, 0.9666, 0.9263], ["Al", 0.2123, 0.9102, 0.5803], ["Al", 0.7604, 0.5366, 0.1674], ["O", 0.9653, 0.3706, 0.4033], ["O", 0.2069, 0.4189, 0.3477], ["O", 0.4296, 0.7711, 0.1492], ["O", 0.3147, 0.1642, 0.785], ["Al", 0.3663, 0.6843, 0.2681], ["O", 0.2216, 0.975, 0.182], ["O", 0.6073, 0.5627, 0.1663], ["Al", 0.5154, 0.4576, 0.241], ["Al", 0.5775, 0.2601, 0.8347], ["O", 0.1369, 0.7658, 0.5603], ["O", 0.6397, 0.7481, 0.575], ["O", 0.5471, 0.4833, 0.3902], ["Al", 0.7643, 0.8323, 0.6157], ["Al", 0.314, 0.0979, 0.1579], ["O", 0.3046, 0.1764, 0.2951], ["Al", 0.7933, 0.4212, 0.9142], ["O", 0.5734, 0.1423, 0.7364], ["O", 0.7771, 0.5063, 0.7839], ["Al", 0.0092, 0.7523, 0.9957], ["O", 0.3013, 0.9355, 0.4576], ["O", 0.6879, 0.0942, 0.273], ["O", 0.9459, 0.8138, 0.1182], ["O", 0.3289, 0.7286, 0.9019], ["Dy", 0.6371, 0.1926, 0.0871], ["Al", 0.5555, 0.3745, 0.4973], ["O", 0.9746, 0.0792, 0.2697], ["O", 0.6191, 0.7871, 0.9803], ["O", 0.009, 0.1207, 0.9936], ["Dy", 0.8523, 0.2304, 0.328], ["O", 0.5006, 0.9325, 0.8051], ["Al", 0.1008, 0.4779, 0.7174], ["Al", 0.351, 0.8554, 0.804], ["O", 0.2176, 0.7021, 0.2346], ["O", 0.5289, 0.3102, 0.2023], ["O", 0.6883, 0.0092, 0.0019], ["O", 0.5937, 0.8396, 0.3454], ["O", 0.6758, 0.3232, 0.936], ["Al", 0.0035, 0.728, 0.486], ["O", 0.7846, 0.5221, 0.5052], ["Al", 0.9349, 0.2847, 0.7543], ["Al", 0.8767, 0.5001, 0.3814], ["O", 0.4928, 0.1812, 0.9471], ["Al", 0.0417, 0.1482, 0.5672], ["O", 0.7957, 0.5396, 0.0177], ["Al", 0.639, 0.915, 0.8814], ["O", 0.3856, 0.5372, 0.2075], ["O", 0.7727, 0.949, 0.5137], ["O", 0.9642, 0.4207, 0.676], ["O", 0.7977, 0.4239, 0.2643], ["Dy", 0.5068, 0.1619, 0.3437], ["O", 0.3654, 0.7927, 0.6552], ["O", 0.4185, 0.6935, 0.4143], ["Dy", 0.2485, 0.8288, 0.0701], ["O", 0.0127, 0.5833, 0.4263], ["O", 0.0927, 0.0045, 0.5383], ["O", 0.7406, 0.8649, 0.771], ["O", 0.1424, 0.6198, 0.7716], ["Dy", 0.2971, 0.6385, 0.5596], ["O", 0.1736, 0.4779, 0.5786], ["O", 0.0755, 0.3687, 0.0997], ["Al", 0.2662, 0.2827, 0.3964], ["O", 0.9047, 0.7588, 0.6064], ["O", 0.5715, 0.0345, 0.4717], ["Al", 0.7836, 0.438, 0.6427], ["O", 0.0926, 0.8715, 0.9349], ["O", 0.2059, 0.9204, 0.7366], ["O", 0.3941, 0.5067, 0.6457], ["Dy", 0.1861, 0.5083, 0.1646], ["O", 0.1909, 0.384, 0.8022], ["Dy", 0.3065, 0.319, 0.6576], ["Dy", 0.7408, 0.6754, 0.8616], ["O", 0.9221, 0.333, 0.9037]]}, "structure_after_r2scan": {"lattice_angstrom": [[11.23, -0.07, -0.173], [-0.07, 11.356, 0.133], [-0.173, 0.133, 11.211]], "sites_fractional": [["Al", 0.436, 0.0763, 0.8439], ["O", 0.6516, 0.2612, 0.4573], ["O", 0.6154, 0.4333, 0.6288], ["Dy", 0.1153, 0.9667, 0.3434], ["O", 0.8071, 0.646, 0.2783], ["Dy", 0.4798, 0.8684, 0.5095], ["O", 0.555, 0.5913, 0.8435], ["O", 0.7741, 0.8999, 0.2423], ["Dy", 0.0455, 0.7933, 0.746], ["O", 0.0345, 0.1677, 0.7263], ["O", 0.9242, 0.7184, 0.8724], ["O", 0.8416, 0.2199, 0.1163], ["O", 0.7876, 0.2831, 0.6989], ["Dy", 0.8873, 0.0244, 0.1072], ["O", 0.168, 0.2423, 0.5147], ["Al", 0.8761, 0.7863, 0.252], ["Dy", 0.1571, 0.0672, 0.8825], ["Dy", 0.4798, 0.6331, 0.0121], ["Dy", 0.3268, 0.3168, 0.9392], ["O", 0.2554, 0.1724, 0.0323], ["Al", 0.0915, 0.4427, 0.4508], ["O", 0.4093, 0.2997, 0.4775], ["O", 0.4665, 0.0569, 0.1734], ["Dy", 0.7148, 0.1313, 0.5912], ["O", 0.8984, 0.1604, 0.5119], ["Al", 0.2209, 0.6123, 0.908], ["O", 0.1239, 0.654, 0.0226], ["Al", 0.9785, 0.2656, 0.0413], ["O", 0.4665, 0.36, 0.7995], ["Dy", 0.582, 0.8999, 0.1495], ["O", 0.3076, 0.5081, 0.9883], ["O", 0.9824, 0.8179, 0.3627], ["Dy", 0.6414, 0.6494, 0.4202], ["Al", 0.698, 0.9637, 0.3739], ["Al", 0.5188, 0.4934, 0.7332], ["O", 0.3333, 0.9667, 0.9304], ["Al", 0.218, 0.9053, 0.5829], ["Al", 0.7589, 0.5371, 0.1646], ["O", 0.9636, 0.3694, 0.4092], ["O", 0.2057, 0.4193, 0.349], ["O", 0.4316, 0.77, 0.1494], ["O", 0.315, 0.1647, 0.7837], ["Al", 0.3697, 0.6821, 0.2688], ["O", 0.2179, 0.9754, 0.1806], ["O", 0.6051, 0.556, 0.1536], ["Al", 0.5157, 0.456, 0.2365], ["Al", 0.5823, 0.2593, 0.8336], ["O", 0.1343, 0.7647, 0.5611], ["O", 0.6399, 0.744, 0.5825], ["O", 0.5526, 0.4819, 0.3853], ["Al", 0.7653, 0.8322, 0.6177], ["Al", 0.3111, 0.0983, 0.1588], ["O", 0.302, 0.1774, 0.2944], ["Al", 0.7984, 0.4236, 0.9149], ["O", 0.5764, 0.1408, 0.7394], ["O", 0.7776, 0.5091, 0.783], ["Al", 0.0061, 0.7556, 0.9966], ["O", 0.3011, 0.9304, 0.4556], ["O", 0.6886, 0.0982, 0.2767], ["O", 0.9398, 0.8146, 0.1157], ["O", 0.3259, 0.7311, 0.9035], ["Dy", 0.6383, 0.1945, 0.0895], ["Al", 0.5564, 0.3736, 0.4958], ["O", 0.9766, 0.0789, 0.2714], ["O", 0.6184, 0.7881, 0.978], ["O", 0.0095, 0.1214, 0.9928], ["Dy", 0.857, 0.2272, 0.3266], ["O", 0.4981, 0.934, 0.8023], ["Al", 0.1019, 0.4764, 0.7182], ["Al", 0.3494, 0.858, 0.8056], ["O", 0.2196, 0.7029, 0.2391], ["O", 0.5253, 0.3102, 0.1972], ["O", 0.6866, 0.0115, 0.0018], ["O", 0.5942, 0.8406, 0.347], ["O", 0.6801, 0.3244, 0.9371], ["Al", 0.9997, 0.7247, 0.486], ["O", 0.7856, 0.523, 0.5051], ["Al", 0.9367, 0.2828, 0.7552], ["Al", 0.8743, 0.4969, 0.3826], ["O", 0.4952, 0.1821, 0.947], ["Al", 0.0447, 0.1446, 0.5685], ["O", 0.8008, 0.5415, 0.0167], ["Al", 0.64, 0.9175, 0.8795], ["O", 0.3852, 0.5377, 0.2089], ["O", 0.7744, 0.9482, 0.5147], ["O", 0.9628, 0.4206, 0.6769], ["O", 0.7983, 0.4231, 0.2618], ["Dy", 0.5056, 0.1631, 0.3448], ["O", 0.3589, 0.7962, 0.6543], ["O", 0.425, 0.6906, 0.4168], ["Dy", 0.2487, 0.8304, 0.0724], ["O", 0.0114, 0.5829, 0.4237], ["O", 0.0984, 0.0039, 0.5392], ["O", 0.7411, 0.8702, 0.7705], ["O", 0.1379, 0.6176, 0.7733], ["Dy", 0.2948, 0.6409, 0.5551], ["O", 0.1729, 0.479, 0.5799], ["O", 0.076, 0.367, 0.1061], ["Al", 0.2643, 0.2813, 0.3953], ["O", 0.9025, 0.7556, 0.6053], ["O", 0.5715, 0.0327, 0.4727], ["Al", 0.7857, 0.4387, 0.6443], ["O", 0.0914, 0.8746, 0.9363], ["O", 0.2066, 0.9202, 0.7396], ["O", 0.3938, 0.5098, 0.6422], ["Dy", 0.1858, 0.5097, 0.1648], ["O", 0.1927, 0.3788, 0.8015], ["Dy", 0.3066, 0.3201, 0.656], ["Dy", 0.7375, 0.6764, 0.8597], ["O", 0.9255, 0.3345, 0.9038]]}, "run_times": ["r²SCAN and HSE06 on the channel's crystal in our DFT code (4 atoms): 11 s on 16 vCPUs (Intel Xeon).", "melt, quench and vibrations of the glass with PET-MAD, 6 runs (110 atoms): 1,160 to 1,350 s each on 4 vCPUs (Intel Xeon).", "r²SCAN relaxation of the glass in our DFT code, 6 runs (110 atoms): 170 to 516 s each on 16 vCPUs (Intel Xeon).", "levels of the glass in our DFT code, once with HSE06 and twice with dielectric-dependent PBE0, 6 runs (110 atoms): 285 to 752 s each on 16 vCPUs (Intel Xeon).", "melt and quench of the insulator on the channel with PET-MAD, 10 runs (297 atoms): 552 to 1,743 s each on 16 vCPUs (AMD EPYC, Intel Xeon).", "r²SCAN relaxation of the stack in our DFT code, 10 runs (387 atoms): 544 to 1,242 s each on 16 vCPUs (Intel Xeon)."]}